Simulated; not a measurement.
{"formula": "LuNbO4", "space_group": "I4_1/a", "property": "point defect", "of": {"defect": "N on O's site"}, "method": {"name": "r²SCAN supercell at one k-point, searched from several starting structures in PBEsol, relaxed in VASP, given its energies by single points in our DFT code, corrected for its size, and set against HSE06's band edges", "program": "VASP 6.6.1 for the supercells' structures, with our DFT code for their energies, our DFT code for the band edges and the permittivity, and pydefect 0.10.1 for the correction", "known_error": "Twenty-four acceptors' levels were 0.26 eV from measured ones on average, and mostly too deep; formation energies were 0.5 eV off for Schottky and Frenkel pairs, nearly all in halides, and a like calculation of neutral oxygen vacancies was 0.8 eV off. All those tests but the oxygen vacancies' had VASP's energies for the supercells, and not our DFT code's. The cells weren't relaxed again in our DFT code, which would usually change the energies only slightly. A capture's relaxation and emission peak are more sensitive to that."}, "notes": ["Charges from +3 to −1 were calculated, in a supercell of 60 atoms whose images lie 9.8 Å apart. There, at one mean-value k-point, away from Γ, VASP relaxed 16 defect structures with PBEsol, and then, with r²SCAN, the best at each charge that the defect held. A relaxation stops, often at its first step in the second functional, once it is predicted to gain under 4 meV more in the first or 8 meV in the second, and that gain is counted. One that runs out of steps may have up to 50 meV left. The size correction (after Kumagai and Oba) uses a static permittivity of 15 to 23 by axis.", "No charge more positive than +3 was calculated, though it may reach one, so a level may be missing, and the formation energy too high. Only the nearest neighbours are listed, so longer bonds may be left out. In such a compound of Nb, HSE06's gap may be too wide as well as too narrow, and the levels' depths err with it. The edges' error also passes into the formation energies of charged states, and of those with a shallow or localised carrier.", "The remaining notes are on the crystal's structure and ground state.", "In a wide-gap oxide of Ti, V, Nb, Ta, Mo or W, the gap in r²SCAN is typically 0 to 15% below the measured edge of absorption, by our tests."], "caution": "Some of these results are doubtful; see the notes after them.", "structure": {"origin_choice": 2, "cell": {"a": 5.134, "c": 10.816}, "sites": [["Lu", "4a", 0, 0.25, 0.125], ["Nb", "4b", 0, 0.25, 0.625], ["O", "16f", 0.1828, 0.0024, 0.2845]], "relaxed_in": "r²SCAN", "starting_structure": "a guess, made by putting other elements into another crystal's structure, and relaxing or resizing it with learned potentials"}, "values": {"host_band_gap_eV": 5.35, "stable_charges": null, "transition_levels": [{"charges": "+3/+2", "above_valence_band_eV": null, "below_conduction_band_eV": null}, {"charges": "+2/-1", "above_valence_band_eV": null, "below_conduction_band_eV": null}], "formation_energy_with_fermi_level_at_valence_band_top_eV": {"+3": null, "+2": null, "+1": null, "0": 2.75, "-1": 4.58}, "formation_energy_with_fermi_level_in_mid_gap_eV": 1.91, "growth_for_these_energies": {"favours_the_defect": "most", "chemical_potentials_from_elements_at_0_K_eV": {"N": -1.03, "O": -3.7}, "in_equilibrium_with": ["N₂ gas at 1000 K and 1 bar", "solid Lu₂O₃ from the Materials Project", "solid NbN from the Materials Project"]}, "unpaired_electrons": {"+3": null, "+2": null, "-1": 0}, "capture_of_a_carrier": {"charge_before": 0, "captures": "electron", "zero_phonon_line_eV": 3.51, "relaxation_energy_eV": 1.19, "mean_phonon_energy_meV": 59, "huang_rhys_factor": 20.3, "classical_barrier_to_nonradiative_capture_eV": 1.14, "emission_peak_if_radiative_eV": 2.33, "emission_width_at_300_K_eV": 0.69}}, "ground_state": {"method": "r²SCAN", "program": "our DFT code", "energy_above_hull_meV_per_atom": 0, "magnetic_order": "none"}, "notes_on_the_results": {"notes": ["Aligned by the mean electrostatic potential, HSE06's valence-band top lies 0.72 eV below r²SCAN's, and its conduction-band bottom 0.46 eV above r²SCAN's, whose gap is 4.16 eV with the supercell's settings. Unless it is said below, a deep level stays put while those edges move, so its depth changes by that edge's shift.", "The formation energies and levels are from single points in our DFT code with r²SCAN, at the same k-point, on the structures that VASP relaxed: the perfect cell's and the defect's at charges of +3, +2, +1, 0 and −1. The elements' energies are our DFT code's too, as the chemical potentials are. The structures, the spins, the orbitals that decide which states count and the relaxation that follows a capture are VASP's. So are r²SCAN's own gap and band edges above, and the energy by which the perfect crystal traps a carrier, which therefore compares only roughly with the energies here.", "A charge between +2 and −1 may be stable too.", "At a charge of −1, it has 1 Nb at 1.88 Å and 2 Lu at 2.30 to 2.32 Å, where O had 1 Nb at 1.88 Å and 2 Lu at 2.29 to 2.34 Å. At a charge of +2, with one unpaired electron and 66% of the atoms' spin on one N, it has 1 O at 1.38 Å and 1 Lu at 2.28 Å, where O had 1 Nb at 1.88 Å and 2 Lu at 2.29 to 2.34 Å (of which 1 Lu is now 3.39 Å away and 1 Nb is now 2.10 Å away), and lies 1.1 Å off the site. At a charge of +3, it has 1 O at 1.27 Å and 1 Lu at 2.37 Å, where O had 1 Nb at 1.88 Å and 2 Lu at 2.29 to 2.34 Å (of which 1 Lu is now 3.52 Å away and 1 Nb is now 2.12 Å away), and lies 1.3 Å off the site.", "At a charge of +1 it or the atoms near it can rearrange, but the best such structure that was found didn't come out stable: it has 1 O at 1.48 Å, 1 Nb at 2.00 Å and 2 Lu at 2.36 to 2.39 Å, where O had 1 Nb at 1.88 Å and 2 Lu at 2.29 to 2.34 Å, and one O atom has moved 1.0 Å towards the defect's site.", "At a charge of 0 the defect can capture an electron from the conduction-band bottom, which frees 3.51 eV. The atoms then move, by 4.2 amu^½ Å in mass-weighted distance, and give 1.19 eV to phonons, so the emission peaks at 2.33 eV. Of that relaxation, 0.37 eV is the correction for the cell's size, mostly for the ions' polarisation beyond it. The motion and its forces are only those within the cell. By the forces that set off that motion, the phonons' mean energy is 59 meV, and so the Huang–Rhys factor is 20. That makes the band 0.62 eV wide at half its height in the cold, and 0.69 eV at 300 K. The two states' parabolas cross 1.1 eV up, which is the classical barrier to capture without light. Any error in HSE06's gap passes into these energies. This capture is at the level (0/−1), 1.84 eV above the valence-band top and 3.51 eV below the conduction-band bottom. That isn't among the levels above, since the state at a charge of 0 didn't come out stable. In that state, with one unpaired electron and 63% of the atoms' spin on one N, it has 1 Nb at 1.95 Å and 2 Lu at 2.34 Å, where O had 1 Nb at 1.88 Å and 2 Lu at 2.29 to 2.34 Å. Stiff modes rule the phonons' mean energy, so the Huang–Rhys factor is a lower bound. The electron is taken from its band's edge, though by this method it first traps itself in this crystal, by 0.67 eV, which would lower the zero-phonon line by as much. In our tests in GaN, this method's emission peaks were 0.15 to 0.9 eV too low.", "N₂ and O₂ are taken as no richer than at 1000 K and 1 bar, and all else is at 0 K. With the Fermi level near enough to the valence-band top, or less than 0.77 eV below the conduction-band bottom, its energy is below zero, so it would form until it had pushed the Fermi level back.", "Another form of this crystal is 2 meV per atom lower, so this one may be unstable to a distortion that this supercell can't hold.", "With two or more holes, this defect may have a lower structure than the search found, since the atoms around it can then bond or move in more ways than were tried. So the values that this is likeliest to change aren't given, and the others are for the structures that were found."]}, "run_times": {"this_property": ["Our DFT code, r²SCAN single point (12 atoms, 75 k-points): 7 s on 4 vCPUs (AMD EPYC).", "Our DFT code, HSE06 single point with band energies (12 atoms, 32 k-points, bands at 2 k-points): 26 s on 16 vCPUs (AMD EPYC).", "Our DFT code, r²SCAN single point with band energies (12 atoms, 128 k-points, bands at 4 k-points): 8 s on 4 vCPUs (AMD EPYC).", "Our DFT code, r²SCAN DFPT Γ-point phonons, permittivity and Born charges with their ground state (12 atoms, 75 k-points, further k-points of its own for the field's response): 24 s on 16 vCPUs (AMD EPYC).", "pydefect, finite-size charge corrections, 19 runs: 2 to 3 s each on 4 vCPUs (AMD EPYC), summing to 47 s.", "Our DFT code, r²SCAN single point, 6 runs (60 atoms, 1 k-point): from 35 s to 80 s (spin-polarised) on 4 vCPUs (Intel Xeon), summing to 5.4 min.", "Its runs, timed or not, include those on the perfect crystal, and any on an element, but not those behind its hull of competing phases."]}}